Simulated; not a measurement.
{"formula": "Ca2ScAlSe5", "space_group": "Cmc2_1", "property": "electric field gradients and quadrupole couplings", "method": {"name": "r²SCAN", "program": "dft", "known_error": "In our tests on 74 crystals, 83 quadrupole couplings of various elements lay typically 10% from the measured ones, and within 25% four times in five, though small ones can be far off."}, "notes": ["The gradients are for atoms at rest. Vzz is the tensor's principal value of largest size. A coupling is the size of eQVzz/h, for the isotope's tabulated quadrupole moment Q (Stone, IAEA, INDC(NDS)-0833, 2021). A site's number counts its element's sites in the structure's order.", "The remaining notes are on the crystal's structure and ground state.", "The gap in r²SCAN is typically 20 to 30% too narrow, by our tests."], "caution": "Some of these results are doubtful; see the notes after them.", "values": {"sites": {"Ca1": {"Vzz_1e21_V_per_m2": 1.54, "asymmetry": 0.93, "isotope": "43Ca", "quadrupole_coupling_size_MHz": 1.52, "highest_NQR_line_MHz": 0.296}, "Ca2": {"Vzz_1e21_V_per_m2": -1.12, "asymmetry": 0.71, "isotope": "43Ca", "quadrupole_coupling_size_MHz": 1.11, "highest_NQR_line_MHz": 0.224}, "Sc": {"Vzz_1e21_V_per_m2": 0.53, "asymmetry": 0.7, "isotope": "45Sc", "quadrupole_coupling_size_MHz": 2.8, "highest_NQR_line_MHz": 0.568}, "Al": {"Vzz_1e21_V_per_m2": -1.47, "asymmetry": 0.66, "Vzz_axis": "towards a neighbouring Se", "isotope": "27Al", "quadrupole_coupling_size_MHz": 5.2, "highest_NQR_line_MHz": 1.46}, "Se1": {"Vzz_1e21_V_per_m2": 12.7, "asymmetry": 0.52}, "Se2": {"Vzz_1e21_V_per_m2": -3.74, "asymmetry": 0.37}, "Se3": {"Vzz_1e21_V_per_m2": 6.62, "asymmetry": 0.02}, "Se4": {"Vzz_1e21_V_per_m2": 4.43, "asymmetry": 0.37}, "Se5": {"Vzz_1e21_V_per_m2": 10.5, "asymmetry": 0.41}}}, "structure": {"cell": {"a": 3.927, "b": 17.604, "c": 12.599}, "sites": [["Ca", "4a", 0, 0.1137, 0], ["Ca", "4a", 0, 0.1291, 0.351], ["Sc", "4a", 0, 0.2094, 0.6434], ["Al", "4a", 0, 0.4393, 0.2423], ["Se", "4a", 0, 0.0474, 0.6325], ["Se", "4a", 0, 0.2888, -0.0012], ["Se", "4a", 0, 0.309, 0.2967], ["Se", "4a", 0, 0.3573, 0.6699], ["Se", "4a", 0, 0.4977, 0.9044]], "relaxed_in": "r²SCAN", "starting_structure": "a calculated one from the Alexandria database"}, "ground_state": {"method": "r²SCAN", "program": "dft", "energy_above_hull_meV_per_atom": 34, "magnetic_order": "none"}, "notes_on_the_results": {"notes": ["By Löwdin's projections, Al's p orbital along the axis of Vzz holds 0.60 electrons, and the two across it 0.57 each on average. These counts move charge from anions to cations, so they compare only between sites with like neighbours, and to about 0.03 electron. In our tests an imbalance of under 0.2 electron followed the gradient poorly.", "Where the asymmetry is near 1, Vzz's sign and axis say little."]}, "run_times": {"this_property": ["r²SCAN single point with electric field gradients (18 atoms, 120 k-points): 49 s on 4 vCPUs (AMD EPYC).", "r²SCAN single point (18 atoms, 120 k-points): 79 s on 4 vCPUs (AMD EPYC).", "Together these used 8.5 vCPU-minutes."]}}